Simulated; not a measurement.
{"material": "amorphous La₂O₃", "defect": "P in place of O", "method": "These results are calculated by density functional theory, in the hybrid HSE06 unless a key names another functional. The film is modelled by 6 periodic cells, with no surface, which were chosen from 9 for a low energy and a wide gap. First the learned potential PET-MAD-S 1.6 quenched them from the melt at about 400 K/ps, with springs to keep hot anions from pairing. r²SCAN then aged each by keeping whichever of over 100 local disturbances lowered it, and r²SCAN+rVV10 relaxed it to zero stress. Plain r²SCAN then relaxed its atoms once more. Each site is a random O atom of a cell. The film only relaxes about the defect, and isn't melted or annealed with it, so an impurity that was there during growth may be bonded otherwise. Our plane-wave PAW DFT code relaxed each charge at fixed volume and spin, first in r²SCAN (500 eV) from distorted starts and from the neighbouring charges' structures, and then in HSE06 (450 eV) from the best of those, at Γ. Spin–orbit coupling and zero-point motion are left out. Charged cells have Kumagai and Oba's correction, and vertical levels that of Gake et al., both in our own code, with the film's dielectric constants from perturbation theory in r²SCAN, at Γ in one to three of its cells.", "known_error": "In our tests, mostly on vacancies, H and main-group guests in oxides and nitrides, a site's thermodynamic level in HSE06 moved by 0.05 eV in VASP at the same structures (root mean square), by 0.2 in a cell four times as large, and by 0.2 with 60% more starts, which moved a mean of six sites by 0.1. Most hardly moved, and a few by 1 eV or more. Those starts moved HSE06's vertical levels by 0.4 eV, and formation energies in both HSE06 and r²SCAN by 0.2, apart from two sites in Si₃N₄. Where we compared them, HSE06's gaps of such cells lay from about 1.5 eV under measured ones (SiO₂ and AlN) to about 1 over (Nb₂O₅), so whether a level near an edge is in a real film's gap isn't settled.", "check_against_measurements": "In HSE06, eleven vertical levels in amorphous oxides were 0.9 eV from measured absorption, photoemission and detrapping energies (root mean square), which misses our bar of 0.6, though an absorption also has the attraction that these leave out. The error in a change was 1.2 eV, against 2.1 for predicting none. HSE06's thermodynamic levels in two silicate glasses failed against redox potentials in melts: under 80% of pairs were in order, and changes were worse than predicting none. A melt compensates each charge and these cells don't, and the errors follow the defect's charge, by about 1 eV for each unit.", "definitions": "A level is the Fermi level at which two relaxed charges are equal in energy, whatever barrier lies between them. A vertical level keeps the atoms of its first charge, and has no attraction between electron and hole. Each method's edges are its own highest filled and lowest empty levels of the same cell with nothing added. They can be tail states, and they and the film's own traps can lie on the miscoordinated atoms that a fast quench leaves. U is the level at which a charge gains an electron less that at which it loses one. It is given only at sites where every carrier is on or beside the defect, so its mean needn't be the difference of the mean levels. A carrier counts as spread if under about half of it lies in a sphere of 15 atoms' volume. So small a cell can't hold a shallow, hydrogen-like state. A state with no unpaired electron is spin-restricted. Each method has its own state of each charge, which is the lowest that it found, except that one with a spread carrier has to be 0.7 eV lower to count, and one with a carrier trapped elsewhere 0.5 eV. Charges that weren't tried can be lower, as the film itself can trap further carriers. A bond is any contact within 0.45 Å of the covalent radii's sum that no third atom bridges at over 80°. Formation energies have the Fermi level at the method's own valence edge, and exchange atoms with black P and O₂ molecules. They leave out what the glass itself gained, where undoing the defect shows a gain. An atom's spin or share is that in its Voronoi cell.", "charges_tried": ["+1", "0", "−1"], "site": "1 of 6", "place_angstrom": [6.82, 10.91, 8.23], "bonds_of_the_O_that_was_there_in_r2scan": "La at 2.38, La at 2.42, La at 2.43, La at 2.60 Å", "the_host_cells_atoms_by_number_of_bonds_in_r2scan": {"La": {"5": 2, "6": 22, "7": 17, "8": 1}, "O": {"3": 2, "4": 44, "5": 15, "6": 2}}, "structure_before_relaxing_made_from_the_r2scan_host": {"lattice_angstrom": [[12.027, 0.23, 0.23], [0.225, 12.414, -0.317], [0.245, -0.328, 12.133]], "positions_angstrom": {"La1": [8.21, 11.82, 6.51], "La2": [6.06, 0.1, 10.28], "La3": [2.31, 11.12, 9.7], "La4": [4.23, 10.18, 3.52], "La5": [5.82, 3.58, 11.82], "La6": [10.24, 11.91, 10.28], "La7": [8.06, 4.83, 2.61], "La8": [2.68, 5.59, 10.48], "La9": [1.64, 2.22, 10.28], "La10": [10.46, 7.85, 5.32], "La11": [8.44, 8.94, 8.68], "La12": [3.69, 0.41, 1.14], "La13": [8.68, 6.9, 11.78], "La14": [6.08, 7.59, 5.55], "La15": [1.89, 1.33, 4.78], "La16": [4.69, 2.47, 7.89], "La17": [1.86, 6.72, 3.96], "La18": [10.92, 2.04, 8.06], "La19": [7.89, 3.05, 5.91], "La20": [10.48, 9.98, 0.78], "La21": [12.02, 8.44, 9.94], "La22": [5.65, 0.74, 4.33], "La23": [10.21, 0.74, 4.25], "La24": [6.44, 10.21, 0.36], "La25": [6.69, 5.4, 8.74], "La26": [4.8, 11.11, 6.89], "La27": [12.77, 10.44, 3.64], "La28": [10.15, 3.08, 11.61], "La29": [5.02, 7.0, 1.94], "La30": [11.16, 4.2, 4.68], "La31": [8.05, 9.98, 3.64], "La32": [2.45, 8.18, 7.1], "La33": [12.13, 0.87, 1.32], "La34": [2.09, 3.74, 1.67], "La35": [11.43, 6.48, 1.63], "La36": [10.75, 5.68, 8.29], "La37": [7.64, 1.15, 1.41], "La38": [1.79, 4.49, 6.97], "La39": [4.96, 8.41, 9.93], "La40": [-0.36, 10.62, 6.63], "La41": [4.68, 4.27, 4.52], "La42": [2.13, 8.89, 0.52], "O43": [6.67, 15.31, 3.55], "O44": [10.18, 0.83, 12.66], "O45": [6.18, 3.08, 9.66], "O46": [8.02, 11.68, 11.45], "O47": [12.71, 5.19, 3.24], "O48": [3.74, 9.72, 8.36], "O49": [10.08, 10.51, 5.04], "O50": [8.19, 8.41, 5.53], "O51": [3.61, -0.27, 5.23], "O52": [4.93, 5.98, 10.16], "O53": [11.24, 11.61, 2.31], "O54": [4.13, 9.05, 5.65], "O55": [0.99, 9.72, 8.24], "O56": [7.79, 3.27, 0.75], "O57": [0.81, 8.76, 5.38], "O58": [8.37, 9.17, 1.33], "O59": [9.26, 3.05, 3.93], "O60": [9.66, 4.15, 6.99], "O61": [2.84, 3.67, 8.86], "O62": [6.36, 1.2, 6.61], "O63": [0.34, 0.31, 9.21], "O64": [3.15, 6.08, 5.79], "O65": [12.26, -0.14, 5.5], "O66": [0.18, 1.83, 3.12], "O67": [6.65, 5.93, 0.74], "O68": [5.76, 1.3, 12.34], "O69": [12.46, 2.97, 6.36], "O70": [11.65, 3.73, 9.54], "O71": [9.92, 6.11, 3.69], "O72": [10.47, 8.05, 7.76], "O73": [12.19, 3.25, 0.33], "O74": [6.25, 5.93, 3.83], "O75": [5.4, -0.7, 2.39], "O76": [9.75, 11.13, 8.1], "O77": [3.37, 2.08, 2.91], "O78": [2.57, 8.07, 10.4], "O79": [2.37, 11.26, 1.96], "O80": [3.37, 2.91, 5.96], "O81": [1.17, 6.3, 8.57], "O82": [11.95, 6.03, 6.03], "O83": [6.0, 8.74, 3.21], "O84": [3.52, 5.35, 2.78], "O85": [7.18, 8.46, 10.69], "O86": [1.92, 6.2, 12.65], "O87": [3.96, 0.41, 8.9], "O88": [8.23, 12.45, 3.33], "O89": [9.57, 5.42, 0.74], "O90": [2.79, 8.46, 2.81], "O91": [9.47, 1.61, 9.86], "O92": [2.41, 12.83, 11.41], "O93": [6.44, 10.93, 5.06], "O94": [6.06, 4.38, 6.74], "O95": [6.32, 7.57, 7.95], "O96": [8.83, 6.16, 9.56], "O97": [11.71, 8.67, 2.54], "O98": [3.4, 3.55, 11.76], "O99": [4.47, 8.76, 0.38], "O100": [9.95, 9.49, 10.46], "O101": [0.57, 10.22, 11.31], "O102": [11.13, 7.52, 11.95], "O103": [4.73, -1.43, 11.38], "O104": [9.4, 1.2, 6.42], "P105": [6.82, 10.91, 8.23]}}, "gap_in_hse06_ev": 4.92, "gap_in_r2scan_ev": 3.86, "levels": [{"charges": "+1/0", "above_valence_edge_in_hse06_ev": 3.17, "below_conduction_edge_in_hse06_ev": 1.75, "above_valence_edge_in_r2scan_ev": 2.36}, {"charges": "0/−1", "above_valence_edge_in_hse06_ev": 2.13, "below_conduction_edge_in_hse06_ev": 2.79, "above_valence_edge_in_r2scan_ev": 1.41}, {"charges": "+1/−1", "above_valence_edge_in_hse06_ev": 2.65, "below_conduction_edge_in_hse06_ev": 2.27, "above_valence_edge_in_r2scan_ev": 1.88}], "vertical_levels": [{"from_charge": "+1", "to_charge": "0", "above_valence_edge_in_hse06_ev": 4.97, "below_conduction_edge_in_hse06_ev": -0.05, "notes_on_hse06": ["Here it lies within the conduction band."]}, {"from_charge": "0", "to_charge": "+1", "above_valence_edge_in_hse06_ev": 0.67, "below_conduction_edge_in_hse06_ev": 4.25}, {"from_charge": "0", "to_charge": "−1", "above_valence_edge_in_hse06_ev": 2.94, "below_conduction_edge_in_hse06_ev": 1.98}, {"from_charge": "−1", "to_charge": "0", "above_valence_edge_in_hse06_ev": 1.35, "below_conduction_edge_in_hse06_ev": 3.57}], "u_by_charge_in_hse06_ev": {"0": -1.04}, "states_in_hse06": [{"charge": "+1", "unpaired_electrons": 0, "carriers": "on or beside the defect", "lowest_of_the_charges_tried_at_fermi_levels": "below 2.65 eV", "formation_energy_in_r2scan_ev": 3.04, "correction_included_in_hse06_ev": 0.1, "bonds_of_the_added_P": "O at 1.70, La at 2.95, La at 3.03, La at 3.23, La at 3.33 Å", "new_bonds_between_anions": ["O48–P105 at 1.70 Å"], "other_minima": [{"uncorrected_energy_over_this_in_hse06_ev": 0.29, "unpaired_electrons": 0}], "unpaired_electrons_tried_in_either_method": [0, 2], "starts": {"HSE06": 2, "r²SCAN": 21}, "largest_force_ev_per_angstrom": 0.014, "relaxed_positions_of_atoms_that_moved_over_0.15_angstrom": {"La2": [7.29, 0.97, 10.48], "La3": [2.69, 11.42, 9.7], "La5": [5.82, 3.78, 11.82], "La6": [10.83, 12.15, 10.21], "La7": [7.93, 4.75, 2.69], "La8": [2.92, 5.68, 10.33], "La9": [1.57, 2.45, 10.23], "La10": [10.3, 7.43, 5.2], "La11": [8.82, 9.11, 8.8], "La12": [3.88, 0.6, 1.12], "La13": [8.54, 6.78, 12.04], "La14": [6.16, 7.5, 5.64], "La17": [1.67, 6.61, 3.98], "La18": [10.77, 2.15, 7.97], "La19": [7.93, 3.19, 5.72], "La20": [9.95, 10.2, 0.46], "La21": [12.5, 8.54, 10.26], "La23": [10.24, 0.46, 4.35], "La24": [6.37, 10.46, 0.07], "La25": [7.2, 5.03, 8.68], "La26": [4.67, 11.32, 6.74], "La27": [12.62, 10.09, 3.54], "La28": [10.2, 3.45, 11.58], "La29": [4.94, 7.0, 2.1], "La30": [11.17, 3.96, 4.36], "La31": [7.87, 9.98, 3.61], "La32": [2.47, 8.01, 7.17], "La33": [12.35, 0.5, 1.41], "La35": [11.71, 6.57, 1.19], "La36": [10.77, 5.76, 8.42], "La37": [8.26, 1.35, 1.62], "La38": [1.62, 4.33, 6.95], "La39": [5.5, 8.04, 9.77], "La40": [-0.34, 10.35, 6.63], "La41": [4.54, 4.18, 4.49], "La42": [2.67, 9.43, 0.38], "O44": [10.64, 1.1, 12.57], "O45": [6.33, 2.91, 9.67], "O46": [8.62, 11.64, 11.81], "O47": [12.58, 5.18, 2.99], "O48": [4.83, 10.3, 8.87], "O49": [9.84, 10.8, 5.18], "O50": [8.17, 8.31, 5.2], "O51": [3.64, -0.25, 5.07], "O52": [5.42, 5.7, 10.24], "O53": [11.09, 11.35, 2.21], "O54": [4.17, 9.11, 5.97], "O55": [1.35, 9.86, 8.24], "O56": [7.93, 3.29, 0.47], "O58": [8.09, 9.28, 1.35], "O59": [9.35, 2.63, 3.49], "O60": [9.28, 4.12, 7.47], "O62": [6.3, 1.3, 6.45], "O63": [0.34, 0.59, 9.32], "O64": [2.97, 5.99, 5.83], "O65": [12.27, -0.46, 5.43], "O66": [0.43, 1.81, 2.95], "O67": [6.58, 5.83, 1.0], "O68": [6.0, 1.24, 12.34], "O69": [12.26, 2.79, 6.16], "O70": [11.89, 3.8, 9.11], "O71": [9.28, 5.38, 4.49], "O72": [10.43, 8.01, 7.6], "O73": [12.31, 4.33, 0.01], "O74": [6.06, 5.88, 3.93], "O75": [5.27, -0.93, 2.42], "O76": [9.72, 11.4, 8.15], "O78": [3.24, 7.86, 9.46], "O79": [2.22, 11.22, 2.02], "O82": [11.93, 5.76, 5.88], "O83": [5.82, 8.64, 3.48], "O84": [3.35, 5.32, 2.79], "O85": [7.71, 8.51, 10.73], "O86": [1.66, 7.12, 11.8], "O87": [3.46, 0.56, 8.57], "O89": [9.63, 5.52, 1.12], "O90": [2.69, 8.44, 2.7], "O92": [2.46, 13.32, 11.63], "O95": [6.88, 7.29, 8.01], "O96": [9.16, 5.45, 10.17], "O97": [11.56, 8.01, 3.17], "O98": [3.55, 3.9, 11.91], "O99": [4.85, 8.57, 0.22], "O100": [10.55, 9.81, 10.23], "O101": [1.05, 10.37, 11.32], "O102": [10.77, 7.73, 11.98], "O103": [3.96, -1.58, 11.87], "O104": [9.3, 1.36, 6.3], "P105": [6.4, 10.92, 8.98]}}, {"charge": "0", "unpaired_electrons": 1, "carriers": "on or beside the defect", "formation_energy_in_r2scan_ev": 5.41, "bonds_of_the_added_P": "La at 2.91, La at 3.00, La at 3.03, La at 3.06, La at 3.33, La at 3.34 Å", "atoms_with_most_spin": [{"atom": "P105", "spin": 0.76}], "other_minima": [{"uncorrected_energy_over_this_in_hse06_ev": 0.36, "unpaired_electrons": 1}], "unpaired_electrons_tried_in_either_method": [1], "starts": {"HSE06": 2, "r²SCAN": 31}, "largest_force_ev_per_angstrom": 0.043, "relaxed_positions_of_atoms_that_moved_over_0.15_angstrom": {"La1": [8.29, 12.13, 6.55], "La2": [7.31, 1.2, 10.64], "La3": [2.58, 11.26, 9.57], "La4": [4.09, 10.11, 3.55], "La5": [5.64, 3.88, 11.76], "La6": [10.84, 12.08, 10.15], "La7": [7.87, 4.73, 2.58], "La8": [2.76, 5.75, 10.4], "La9": [1.57, 2.48, 10.36], "La10": [10.2, 7.31, 5.15], "La11": [8.6, 8.66, 8.74], "La12": [3.83, 0.59, 1.14], "La13": [8.46, 6.92, 11.99], "La15": [1.89, 1.14, 4.83], "La17": [1.67, 6.62, 4.04], "La18": [10.77, 2.09, 8.03], "La19": [7.92, 3.33, 5.71], "La20": [9.9, 10.31, 0.45], "La21": [12.31, 8.5, 10.28], "La23": [10.29, 0.45, 4.37], "La24": [6.32, 10.51, 0.1], "La25": [6.99, 5.22, 8.62], "La27": [12.63, 10.06, 3.53], "La28": [10.3, 3.26, 11.72], "La29": [4.86, 7.0, 2.06], "La30": [11.16, 3.86, 4.45], "La31": [7.89, 9.98, 3.67], "La33": [12.31, 0.47, 1.43], "La34": [1.98, 3.61, 1.69], "La35": [11.57, 6.56, 1.3], "La37": [8.22, 1.35, 1.77], "La38": [1.69, 4.35, 7.0], "La39": [5.19, 8.29, 9.78], "La40": [-0.48, 10.17, 6.59], "La41": [4.53, 4.13, 4.46], "La42": [2.54, 9.35, 0.3], "O43": [6.71, 15.33, 3.36], "O44": [10.61, 1.07, 12.63], "O46": [8.5, 11.7, 11.94], "O47": [12.49, 5.15, 3.11], "O48": [3.91, 9.77, 8.33], "O49": [9.74, 10.78, 5.24], "O50": [8.11, 8.21, 5.19], "O52": [5.17, 5.87, 10.16], "O53": [11.03, 11.32, 2.27], "O56": [7.86, 3.2, 0.41], "O57": [0.99, 8.64, 5.4], "O58": [8.05, 9.32, 1.31], "O59": [9.38, 2.65, 3.38], "O60": [9.16, 4.21, 7.55], "O62": [6.38, 1.4, 6.48], "O63": [0.49, 0.58, 9.59], "O64": [2.97, 5.99, 5.87], "O65": [12.26, -0.55, 5.4], "O66": [0.32, 1.68, 3.12], "O67": [6.53, 5.86, 0.9], "O68": [5.7, 1.47, 12.24], "O69": [12.33, 2.77, 6.29], "O70": [11.74, 3.79, 9.36], "O71": [9.22, 5.29, 4.45], "O72": [10.41, 8.04, 7.46], "O73": [12.26, 4.31, 0.19], "O74": [6.04, 5.82, 3.81], "O75": [5.28, -0.85, 2.46], "O76": [10.31, 12.07, 7.89], "O77": [3.43, 2.09, 3.08], "O78": [2.9, 8.09, 10.08], "O79": [2.19, 11.2, 2.0], "O82": [11.83, 5.69, 6.0], "O83": [5.82, 8.64, 3.4], "O84": [3.31, 5.31, 2.84], "O85": [7.38, 8.55, 10.75], "O86": [1.43, 7.0, 11.96], "O87": [3.62, 0.41, 8.58], "O89": [9.5, 5.52, 0.96], "O90": [2.63, 8.39, 2.66], "O91": [9.46, 1.78, 10.04], "O92": [2.4, 13.61, 11.98], "O93": [6.56, 11.05, 5.23], "O95": [6.56, 7.45, 7.94], "O96": [8.95, 6.39, 9.65], "O97": [11.48, 8.0, 3.26], "O98": [3.42, 4.05, 11.97], "O99": [4.72, 8.65, 0.32], "O100": [10.28, 9.79, 10.08], "O101": [0.73, 10.38, 11.35], "O102": [10.66, 7.81, 12.06], "O103": [3.85, -1.58, 11.75], "O104": [9.36, 1.57, 6.21], "P105": [6.82, 11.1, 9.03]}}, {"charge": "−1", "unpaired_electrons": 0, "lowest_of_the_charges_tried_at_fermi_levels": "above 2.65 eV", "formation_energy_in_r2scan_ev": 6.81, "correction_included_in_hse06_ev": 0.01, "bonds_of_the_added_P": "La at 2.81, La at 2.88, La at 2.92, La at 2.94, La at 3.40, La at 3.43 Å", "unpaired_electrons_tried_in_either_method": [0], "starts": {"HSE06": 1, "r²SCAN": 14}, "largest_force_ev_per_angstrom": 0.032, "relaxed_positions_of_atoms_that_moved_over_0.15_angstrom": {"La1": [8.28, 12.12, 6.56], "La2": [7.26, 1.11, 10.57], "La3": [2.53, 11.26, 9.57], "La4": [4.1, 10.11, 3.6], "La5": [5.69, 3.81, 11.79], "La6": [10.74, 12.06, 10.11], "La7": [7.87, 4.73, 2.58], "La8": [2.79, 5.72, 10.4], "La9": [1.56, 2.46, 10.35], "La10": [10.2, 7.32, 5.14], "La11": [8.59, 8.71, 8.76], "La12": [3.81, 0.54, 1.16], "La13": [8.46, 6.9, 11.99], "La14": [6.04, 7.44, 5.54], "La15": [1.87, 1.13, 4.82], "La17": [1.66, 6.62, 4.03], "La18": [10.74, 2.1, 8.01], "La19": [7.89, 3.33, 5.71], "La20": [9.92, 10.29, 0.46], "La21": [12.32, 8.47, 10.29], "La23": [10.26, 0.45, 4.35], "La24": [6.35, 10.52, 0.06], "La25": [6.96, 5.21, 8.65], "La27": [12.65, 10.07, 3.51], "La28": [10.27, 3.25, 11.69], "La29": [4.86, 7.01, 2.05], "La30": [11.15, 3.85, 4.45], "La31": [7.87, 9.99, 3.66], "La33": [12.28, 0.48, 1.38], "La34": [1.98, 3.59, 1.68], "La35": [11.58, 6.53, 1.29], "La37": [8.14, 1.36, 1.72], "La38": [1.67, 4.36, 7.0], "La39": [5.19, 8.32, 9.76], "La40": [-0.48, 10.15, 6.56], "La41": [4.52, 4.13, 4.46], "La42": [2.55, 9.35, 0.3], "O43": [6.68, 15.33, 3.34], "O44": [10.56, 1.08, 12.62], "O46": [8.54, 11.67, 11.97], "O47": [12.49, 5.14, 3.11], "O49": [9.74, 10.76, 5.21], "O50": [8.11, 8.21, 5.17], "O52": [5.18, 5.86, 10.17], "O53": [11.05, 11.32, 2.26], "O56": [7.84, 3.25, 0.41], "O57": [1.01, 8.64, 5.39], "O58": [8.05, 9.3, 1.3], "O59": [9.35, 2.66, 3.36], "O60": [9.15, 4.2, 7.54], "O62": [6.38, 1.43, 6.45], "O63": [0.45, 0.56, 9.7], "O64": [2.95, 5.99, 5.86], "O65": [12.26, -0.55, 5.37], "O66": [0.3, 1.67, 3.1], "O67": [6.52, 5.85, 0.9], "O69": [12.32, 2.77, 6.28], "O70": [11.74, 3.79, 9.34], "O71": [9.23, 5.3, 4.44], "O72": [10.4, 8.04, 7.45], "O73": [12.25, 4.29, 0.18], "O74": [6.03, 5.82, 3.81], "O75": [5.28, -0.88, 2.46], "O76": [10.42, 12.12, 7.83], "O77": [3.41, 2.09, 3.08], "O78": [2.9, 8.07, 10.07], "O79": [2.2, 11.22, 1.99], "O82": [11.82, 5.69, 5.99], "O83": [5.82, 8.63, 3.4], "O84": [3.31, 5.31, 2.83], "O85": [7.36, 8.52, 10.76], "O86": [1.46, 6.97, 11.97], "O87": [3.47, 0.45, 8.56], "O89": [9.51, 5.51, 0.97], "O90": [2.65, 8.39, 2.66], "O91": [9.4, 1.76, 10.01], "O92": [2.41, 13.6, 11.98], "O93": [6.54, 11.06, 5.2], "O95": [6.55, 7.43, 7.95], "O96": [8.94, 6.32, 9.69], "O97": [11.5, 8.0, 3.24], "O98": [3.45, 4.01, 11.97], "O99": [4.73, 8.65, 0.3], "O100": [10.3, 9.76, 10.1], "O101": [0.74, 10.34, 11.37], "O102": [10.68, 7.78, 12.06], "O103": [3.84, -1.59, 11.74], "O104": [9.35, 1.59, 6.18], "P105": [6.94, 11.11, 8.91]}}]}